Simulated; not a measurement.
{"title": "Selective deposition: a molecule's loss from a full layer of Si(nPr)(OMe)₃ [trimethoxy(propyl)silane] on bare C54-TiSi₂(001), by H₂ [hydrogen]", "notation": "A star marks what is bound to the surface. Where an atom or a bond is called the face's, it may be the layer's.", "scope": "Only a few sorts of loss were searched, and “the by-product” is whatever leaves the layer. The co-reactant has to react within the layer. Any that splits elsewhere on the metal and diffuses in is left out. No other isomer of what leaves was searched.", "series": [{"series": "Selective deposition: a molecule's loss from a layer of Si(nPr)(OMe)₃ [trimethoxy(propyl)silane] on each surface, by H₂ [hydrogen]", "what_changes": "the surface"}, {"series": "Selective deposition: a molecule's loss from a layer of each inhibitor on bare C54-TiSi₂(001), by H₂ [hydrogen]", "what_changes": "the inhibitor"}, {"series": "Selective deposition: a molecule's loss from a layer of Si(nPr)(OMe)₃ [trimethoxy(propyl)silane] on bare C54-TiSi₂(001), by each co-reactant", "what_changes": "the co-reactant"}], "method": {"slab": "The slab was cut from the bulk crystal, with 4 atomic layers. The lowest 2 are held at the bulk's places. It carries a layer of SiC₅H₁₃O₂ and CH₃O from Si(nPr)(OMe)₃, held by Si–Si and O–Ti bonds (Si(nPr)(OMe)₃ → SiC₅H₁₃O₂* + CH₃O*), with 2 in the cell, or 1.3 per nm². Learned potentials proposed that packing, and it's full by our own criterion. For each sort of loss up to three molecules were tried, from the half that the potential finds better held (or the nearest pairs, for a disulfide), and the easiest is given. A weaker one may go sooner, and the last ones later. For this record DFT relaxed all but the 48 held atoms of the slab's 148 (Ti₃₂Si₆₆C₁₂H₃₂O₆), in a periodic cell of 12.55 by 12.62 Å at 98° (1.57 nm²) that is 27.5 Å high.", "dft": "Plane-wave PAW DFT, with a cutoff of 540 eV (around which the plane waves fade out), a 2×2 mesh of k-points shifted from Γ by 0.5 and 0.5 of a step, Gaussian smearing of 0.2 eV and a dipole correction. Each gas is one molecule in a box, at the same cutoff. Structures were converged on r²SCAN+rVV10's own forces, to 0.03 eV/Å unless a doubt says otherwise, by our optimiser, in which a learned potential only chooses the next point. Each energy is then a single point with a search for lower electronic states, magnetic ones included. The values in optB88-vdW, rev-vdW-DF2 and RPBE are such single points on r²SCAN+rVV10's structures, and not those methods' own minima or saddles. RPBE has no dispersion term, so can put a state that dispersion binds, as it does a large adsorbed molecule, far too high.", "search_for_poses": "The bound state is the lowest unreacted one that the searches for reactions met, so only places near the reacting sites were tried.", "search_for_reactions": "The sorts of reaction were chosen by rule, from the molecule's groups and the face's sites. Each was searched with the potential PET-MAD (PET-MAD-S 1.6, learned from r²SCAN without spin), with D3(BJ) added, from many docked starts at a few sites of each kind, by climbing from half-made bonds and by driving them. DFT followed the likeliest paths of the likeliest sorts, going by their tops and by how firmly their products are held. A product is its own path's, where one was joined, and a lower one may lie at another site. No barrier was searched for between the gas, the bound state and a path's own start. A lower path, or another reaction altogether, may exist.", "warnings": "The optimiser's points go through the program's interface for dynamics, which can warn of a trajectory's energy whenever the search jumps to an unrelated structure. A real change of electronic state at a given structure shows against its single point, and is then listed as a doubt.", "states": "All of these are r²SCAN+rVV10's, unless a key names another method. An atom's number is its place in the cell, and a bonded neighbour is any atom within about 1.3 times the sum of the covalent radii, which at a saddle can be a mere contact. An imaginary wavenumber is from DFT's curvature along a direction that the optimiser's model gave, so its size is a lower limit. Bader's charges are left out where their basins were doubtful, and on a slab with covalent bonds between like atoms, where their signs can mislead. Löwdin's are on another scale, and are too positive by the electrons that their orbitals miss, as their mean shows. Where a molecule has no bound empty level, its LUMO is a state of its box. A d band's centre is taken from 10 eV below the Fermi level to 5 eV above. The dipole is the whole cell's, and is positive where its positive end is on top. Positions are those of the molecule and the atoms that hold it, with the vacuum along +z."}, "known_errors": ["This method's transition states missed our check against measurements: r²SCAN+rVV10 put 18 of 19, mostly of small molecules on silicon and metals, lower against the gas than experiments do, and was off by 0.38 eV on average (76% of their mean size, or 3.7 decades in a rate at 250 °C), and rev-vdW-DF2 by 0.30 eV (59%). A second check judged r²SCAN+rVV10's mean errors by pass marks that we fixed beforehand. Its measurements are mostly of small molecules, and its desorptions mostly of weakly bound ones, near 200 K. The 55 free-energy barriers to desorption from metals were 22% off, mostly too high, which passes, but is no better than guessing one value for all (rev-vdW-DF2 was 30% off, mostly too low, and misses). Without Au and Ag r²SCAN+rVV10's error is 32%, which would miss. The 31 on bare oxides and graphite were 18% off, which passes (rev-vdW-DF2 was 29% off, and misses). The 20 prefactors of desorption were 1.5 decades off, mostly too high, which only just passes, but is no better than guessing one value for all. The 16 free-energy barriers to a first reaction on metals were 26% off, mostly too low, which misses (rev-vdW-DF2 was 26% off, mostly too low, and misses). The 14 free-energy barriers to a layer's decomposition on metals were 51% off, mostly too high, which misses, and is no better than guessing one value for all (rev-vdW-DF2 was 50% off, and misses). The worst was four times too high, in a perfect layer that left its fragments no free site, and 3 more layers gave no value. The 10 chances that a precursor reacts at a collision were 4.2 decades off, too high in 8, which misses, and is no better than guessing one value for all (rev-vdW-DF2 was 4.0 decades off, too high in 8, and misses). About half of those references are our estimates from the dose that saturates a face, whereas the calculation is for its best site. The 12 chances that H₂ or CH₄ reacts at a collision with a metal were 1.6 decades off, too high in 12, which passes (rev-vdW-DF2 was 1.0 decades off, too high in 10, and passes). The 43 full layers' densities were 27% off, which misses. On metals the outcome was right for 42 of 43 molecules that react on heating, and 18 of 27 that leave whole, which misses. Another 5 of its slowest cases hadn't ended. No rate was checked for a precursor of Mo, Ru or Hf, on a native oxide, or for any precursor on a layer.", "Outside the rates, energies are electronic ones, extrapolated to no smearing, with no zero-point, thermal or entropy terms and no spin–orbit coupling. They hold for this slab and coverage, and the slab's size wasn't varied for this case.", "The layer is one small, perfect patch, and its neighbours' rearranging adds noise to every energy. A molecule beside a gap, a step or an earlier loss may go much sooner. One that has made further bonds to the face or to its neighbours, which this layer leaves out, may go much later.", "These are calculated steps on ideal slabs, and no forecast of whether or where a film grows, even where the methods agree. A rule that we built on such steps called 22 of 50 published cases of selective deposition rightly (44%), where always saying “no selectivity” gets 25.", "The TiSi₂(001) slab isn't in its lowest form. The values here count from the slab as it was prepared, unless they say otherwise. We didn't test whether a state has taken a lower form."], "binding": {"value": {"quantity": "adsorption energy, which is negative where it binds. With its sign turned it's the barrier to desorption, if none lies in the way of adsorption", "eV": {"r²SCAN+rVV10": -0.36, "optB88-vdW": -0.35, "rev-vdW-DF2": -0.35, "RPBE": -0.35}, "agreement": "The slab's 3 methods with dispersion agree on the sign, and span 0.01 eV, or 3% of r²SCAN+rVV10's value. RPBE, without dispersion, has the same sign as r²SCAN+rVV10."}, "held_by": "no bond or hydrogen bond, going by distances", "shortest_distances_Å": {"its H to the face's Ti": 2.01}, "its_most_stretched_bond": "H–H, by 7%", "states": {"the surface alone": {"bonded_neighbours_Å": {"Ti80": "8 Si at 2.51 to 2.80"}, "loewdin_charges_e": {"Ti80": 0.57, "mean of all atoms": 0.06}, "work_function_eV": 2.71, "d_band_centres_from_the_fermi_level_eV": {"Ti80": 0.67}, "dipole_e_Å": 1.0}, "the free molecule": {"bonded_neighbours_Å": {"H149": "H150 0.74", "H150": "H149 0.74"}, "loewdin_charges_e": {"H149": 0.04, "H150": 0.04, "mean of all atoms": 0.04}, "homo_lumo_gap_eV": {"r²SCAN+rVV10": 10.91}}, "the bound molecule": {"bonded_neighbours_Å": {"Ti80": "H149 2.01, H150 2.02, 8 Si at 2.52 to 2.77", "H149": "H150 0.79, Ti80 2.01", "H150": "H149 0.79, Ti80 2.02"}, "loewdin_charges_e": {"Ti80": 0.5, "H149": 0.04, "H150": 0.02, "mean of all atoms": 0.06}, "work_function_eV": 2.8, "dipole_e_Å": 0.92}}, "vibrations": {"method": "r²SCAN+rVV10, harmonic, with imaginary wavenumbers written as negative", "moving_atoms": "H2", "zero_point_energy_less_the_reactants_eV": 0.12, "wavenumbers_per_cm": [3459, 1266, 699, 334, 316, 263]}, "positions_Å": "Ti80 12.16 -2.40 12.38; H149 11.80 -2.75 14.33; H150 12.50 -2.39 14.37"}, "reactions": [{"sort": "the group's replacement by the co-reactant", "equation": "C₅H₁₃O₂Si* + H₂ → C₅H₁₄O₂Si + H*", "reacting_bonds": {"where_the_product's_search_began": "at a Si atom bonded to four Si and four Ti, for the first molecule that was tried", "bonds_to_form": ["H150–Si97"], "bonds_to_break": ["H149–H150", "Si97–Si86"], "pairs_that_the_search_drew_together": ["H149–Si86"], "bonds_free_to_break_or_stay": ["O109–Ti78", "O114–Ti73"]}, "outcome": "No path for this step was found, so the barrier is unknown. The search ended thus: “The search hadn't ended after 540 DFT calculations.” The product is the lowest that a separate search with the potential found, relaxed by DFT. DFT relaxed another start at this site to a minimum with the by-product still adsorbed, and that gives the products on the surface. No way to it was joined.", "values": [{"quantity": "reaction energy with all the products on the surface, from the reactants apart", "eV": {"r²SCAN+rVV10": 0.3, "optB88-vdW": 0.3, "rev-vdW-DF2": 0.33, "RPBE": 0.22}, "agreement": "The slab's 3 methods with dispersion agree on the sign, and span 0.03 eV, or 10% of r²SCAN+rVV10's value. RPBE, without dispersion, has the same sign as r²SCAN+rVV10."}, {"quantity": "reaction energy with the by-product in the gas, from the reactants apart", "eV": {"r²SCAN+rVV10": 1.92, "optB88-vdW": 2.05, "rev-vdW-DF2": 1.86, "RPBE": 0.09}, "agreement": "The slab's 3 methods with dispersion agree on the sign, and span 0.19 eV, or 10% of r²SCAN+rVV10's value. RPBE, without dispersion, has the same sign as r²SCAN+rVV10."}, {"quantity": "desorption energy of the by-product, which includes the surface's relaxation afterwards, with no barrier searched for", "eV": {"r²SCAN+rVV10": 1.62, "optB88-vdW": 1.76, "rev-vdW-DF2": 1.54, "RPBE": -0.13}, "agreement": "The slab's 3 methods with dispersion agree on the sign, and span 0.22 eV, or 14% of r²SCAN+rVV10's value. RPBE, without dispersion, has the opposite sign to r²SCAN+rVV10."}], "states": [{"state": "the surface after the step", "is": "a minimum", "lengths_Å": {"H149–Si86": 1.66}, "bonded_neighbours_Å": {"Ti73": "H149 1.97, 8 Si at 2.57 to 2.82", "Ti78": "8 Si at 2.50 to 2.92", "Si86": "H149 1.66, Si90 2.56, Si64 2.58, Si96 2.86, Ti54 2.57, Ti73 2.64, Ti80 2.69, Ti78 2.82", "H149": "Si86 1.66, Ti73 1.97"}, "loewdin_charges_e": {"Ti73": 0.61, "Ti78": 0.61, "Si86": -0.08, "H149": -0.15, "mean of all atoms": 0.07}, "work_function_eV": 3.24, "dipole_e_Å": 0.54, "other_bonds_since_the_reactants": "Ti73–H149 formed"}, {"state": "the leaving gas", "is": "a molecule of SiC₅H₁₄O₂", "lengths_Å": {"H150–Si97": 1.48}, "bonded_neighbours_Å": {"Si97": "H150 1.48, O114 1.64, O109 1.64, C100 1.86", "O109": "C108 1.42, Si97 1.64", "O114": "C113 1.42, Si97 1.64", "H150": "Si97 1.48"}, "loewdin_charges_e": {"Si97": 1.42, "O109": -0.6, "O114": -0.6, "H150": -0.14, "mean of all atoms": 0.04}, "homo_lumo_gap_eV": {"r²SCAN+rVV10": 6.55}}, {"state": "the products together on the surface", "bonded_neighbours_Å": {"Ti73": "O114 2.33, 8 Si at 2.61 to 2.85", "Ti78": "O109 2.29, 8 Si at 2.61 to 2.96", "Si86": "Si64 2.38, Si90 2.54, Si96 2.65, Ti54 2.51, Ti80 2.66, Ti78 2.67, Ti73 2.72", "Si97": "H150 1.47, O114 1.69, O109 1.69, C100 1.87", "O109": "C108 1.45, Si97 1.69, Ti78 2.29", "O114": "C113 1.45, Si97 1.69, Ti73 2.33", "H149": "Si90 1.69, Ti80 1.98", "H150": "Si97 1.47"}, "loewdin_charges_e": {"Ti73": 0.65, "Ti78": 0.66, "Si86": -0.18, "Si97": 1.32, "O109": -0.57, "O114": -0.57, "H149": -0.17, "H150": -0.1, "mean of all atoms": 0.06}, "work_function_eV": 2.69, "dipole_e_Å": 1.01}], "positions_Å": {"the surface after the step": "Ti73 0.42 2.31 12.45; Ti78 -4.01 0.75 12.36; Si86 -1.24 0.26 12.47; H149 -0.74 1.29 13.67"}}], "rates": {"about": "Rates are by transition-state theory, from each named method's energies on r²SCAN+rVV10's structures, with a value for each temperature. The spread is the range of the methods' logarithms. rev-vdW-DF2 and optB88-vdW are close kin, so their agreement shows little. Gases are ideal, with their translation, rigid rotation, symmetry number and spin. Calculated vibrations are r²SCAN+rVV10's harmonic ones, of the whole molecule and of the surface's light atoms that it engages. A small imaginary one counts as real, and any under 50 cm⁻¹ is raised to that. Every site is taken to cover 0.2 nm², to match the calculated one, to ignore its neighbours and to trap each molecule that strikes it while it's empty. Desorption follows from that by detailed balance. “At once” marks a constant over kT/h, about 10¹³ s⁻¹, where this theory fails and no spread is given. A reaction's rate is how fast an unreacted site is converted for good, if that were its only reaction. A layer's group that leaves as a molecule counts as lost only once it's in the gas. The rate includes the wait for a molecule, so it can't exceed the collisions, and methods that all reach that limit may still differ on the barrier. Tunnelling, other conformers and a weakly bound molecule's free gliding are left out, so the spread isn't the whole error. These are single steps on an ideal face, and not rates of growth.", "celsius": [150, 250, 350, 450], "gas_pressure_Pa": 10, "log10_collisions_with_a_site_per_second": [5.3, 5.2, 5.2, 5.1], "the_whole_molecule": {"vibrations": "calculated", "entropy_of_adsorption_J_per_mol_K_at_250_C_and_1_bar": -111, "desorption": {"log10_prefactor_per_second_at_250_C": 14.8, "arrhenius_activation_energy_eV_at_250_C": {"r²SCAN+rVV10": 0.27, "rev-vdW-DF2": 0.26, "optB88-vdW": 0.26}, "log10_rate_constant_per_second": {"r²SCAN+rVV10": [11.6, 12.2, 12.6, 12.9], "rev-vdW-DF2": [11.7, 12.3, 12.7, 13.0], "optB88-vdW": [11.7, 12.3, 12.7, 12.9], "spread": [0.1, 0.1, 0.1, 0.1]}}, "log10_share_of_sites_taken_if_it_did_not_react": {"r²SCAN+rVV10": [-6.4, -7.0, -7.5, -7.8], "rev-vdW-DF2": [-6.4, -7.1, -7.5, -7.8], "optB88-vdW": [-6.4, -7.1, -7.5, -7.8], "spread": [0.0, 0.1, 0.0, 0.0]}}, "reactions": [{"equation": "C₅H₁₃O₂Si* + H₂ → C₅H₁₄O₂Si + H*", "note": "No path was found, so it has no rate."}]}, "notes_on_the_results": {"doubts": ["This four-layer slab takes a slight (2×1) distortion, which is calculated and not a measured one."]}, "run_times": ["r²SCAN+rVV10 relaxation, with the learned potential PET-MAD choosing the steps, 8 runs (128 to 150 atoms): 99 to 875 s each on 16 vCPUs (AMD EPYC, Intel Xeon).", "r²SCAN+rVV10 single point, with a search for lower electronic states, 10 runs (128 to 150 atoms): 754 to 1,375 s each on 16 vCPUs (AMD EPYC, Intel Xeon).", "r²SCAN+rVV10 relaxation of a molecule in the DFT code, with the learned potential PET-MAD choosing the steps, 2 runs (2 to 22 atoms): 13 to 83 s each on 8 vCPUs (AMD EPYC, Intel Xeon).", "r²SCAN+rVV10 single point of a molecule in the DFT code, with a search for lower electronic states, 2 runs (2 to 22 atoms): 18 to 85 s each on 8 vCPUs (AMD EPYC, Intel Xeon).", "search for the step's paths with the learned potential PET-MAD and D3(BJ) (150 atoms): 7,427 s on 32 vCPUs (AMD EPYC).", "r²SCAN+rVV10 search for saddles and their ends in the DFT code, with the learned potential PET-MAD choosing the steps (150 atoms): 40,006 s on 16 vCPUs (AMD EPYC).", "search for the lowest product with the learned potential PET-MAD and D3(BJ) (150 atoms): 279 s on 32 vCPUs (AMD EPYC).", "r²SCAN+rVV10 search near a path's top in the DFT code, with the learned potential PET-MAD choosing the steps, 2 runs (150 atoms): 665 to 1,878 s each on 16 vCPUs (AMD EPYC, Intel Xeon).", "rev-vdW-DF2 single point, with a search for lower electronic states, 5 runs (128 to 150 atoms): 283 to 939 s each on 16 vCPUs (AMD EPYC, Intel Xeon).", "optB88-vdW single point, with a search for lower electronic states, 5 runs (128 to 150 atoms): 301 to 1,107 s each on 16 vCPUs (AMD EPYC, Intel Xeon).", "RPBE single point, with a search for lower electronic states, 5 runs (128 to 150 atoms): 270 to 1,086 s each on 16 vCPUs (AMD EPYC, Intel Xeon).", "anneals by molecular dynamics, and relaxations with a learned potential, and not DFT (128 atoms): 15 s on one shared H100.", "rev-vdW-DF2 single point of a molecule in the DFT code, with a search for lower electronic states, 2 runs (2 to 22 atoms): 10 to 118 s each on 8 vCPUs (AMD EPYC, Intel Xeon).", "optB88-vdW single point of a molecule in the DFT code, with a search for lower electronic states, 2 runs (2 to 22 atoms): 10 to 119 s each on 8 vCPUs (AMD EPYC, Intel Xeon).", "RPBE single point of a molecule in the DFT code, with a search for lower electronic states, 2 runs (2 to 22 atoms): 6 to 69 s each on 8 vCPUs (AMD EPYC, Intel Xeon).", "r²SCAN+rVV10 force constants by finite differences in the DFT code, 12 runs (128 to 150 atoms): 757 to 7,220 s each on 16 vCPUs (AMD EPYC, Intel Xeon).", "r²SCAN+rVV10 force constants by finite differences in the DFT code, 2 runs (2 to 22 atoms): 25 to 741 s each on 8 vCPUs (AMD EPYC)."]}